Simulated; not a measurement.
{"formula": "CaAl2", "space_group": "Fd-3m", "property": "relaxed structure and ground state", "method": {"name": "MS2", "program": "VASP 6.6.1", "in_general": "The crystal is relaxed with density functional theory in VASP, a plane-wave PAW code, using MS2, a meta-GGA functional, with spin. DFT starts from a learned potential's guess (PET-MAD or PET-OMat) where that lies near the starting structure, and from the starting structure too where the guess goes far. A few collinear magnetic orders are tried wherever a moment survives, and the relaxation keeps the starting symmetry unless such an order lowers it. All this is at 0 K, for perfectly ordered crystals, without zero-point energy, spin–orbit coupling, a Hubbard U or long-range dispersion forces. VASP gives the energies, forces and stresses, and our own optimiser moves the atoms and the cell, with the stress corrected for the finite cutoff. In our tests, runs on one structure settled in states up to 0.17 eV per atom apart, and volumes were up to 8% too small."}, "structure": {"origin_choice": 2, "cell": {"a": 7.969}, "sites": [["Ca", "8a", 0.125, 0.125, 0.125], ["Al", "16d", 0.5, 0.5, 0.5]], "relaxed_in": "MS2", "starting_structure": "a measured one from the Crystallography Open Database", "before_relaxation": {"space_group": "Fd-3m", "origin_choice": 2, "cell": {"a": 8.02}, "sites": [["Ca", "8a", 0.125, 0.125, 0.125], ["Al", "16d", 0.5, 0.5, 0.5]]}}, "values": {"volume_Å3_per_atom": 21.09, "density_g_per_cm3": 2.47, "formation_energy_eV_per_atom": -0.324, "band_gap_eV": 0.0, "magnetic_order": "none"}, "measured": ["Measured at an unlisted temperature: a = 8.020 Å (Zeitschrift für Kristallographie 100, 540, 1939; COD 1010450). Cells that old were often given in kX units, and so may be 0.2% too short. The relaxed volume is 1.9% smaller."], "notes_on_the_results": {"notes": ["Relaxed CaAl₂: space group Fd-3m, 6 atoms in the primitive cell, 21.09 Å³ per atom, 2.47 g/cm³", "Neighbours: Ca has 12 Al at 3.30 Å and 4 Ca at 3.45 Å. Al has 6 Al at 2.82 Å and 6 Ca at 3.30 Å [icosahedron].", "Formation energy: −0.324 eV per atom, from fcc Ca (space group Fm-3m) and fcc Al (space group Fm-3m).", "Magnetism: no moments survive from a start with parallel spins.", "Band gap (MS2): none, so it is a metal. The density of states at the Fermi level, averaged over about 0.1 eV, is 0.44 per eV per atom."]}, "run_times": {"this_calculation": ["VASP, MS2 single point, 2 runs (6 atoms): 43 s (4×4×4 k-mesh, spin-polarised, light settings) and 74 s (7×7×7 k-mesh) on 4 vCPUs (AMD EPYC).", "The learned potential PET-OMat, finite-difference Hessian to precondition DFT's relaxation (6 atoms): 8 s on 4 vCPUs (AMD EPYC).", "VASP, MS2 relaxation (6 atoms, 6×6×6 k-mesh, 3 steps): 2.8 min on 4 vCPUs (AMD EPYC).", "VASP, MS2 single point with band energies (6 atoms, 7×7×7 k-mesh, bands at 45 k-points): 2.1 min on 4 vCPUs (AMD EPYC).", "Together these used 28 vCPU-minutes."]}}